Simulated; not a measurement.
{"formula": "K3TlSc2O6", "space_group": "C2/m", "property": "spin–orbit splittings at the band edges", "method": {"name": "r²SCAN with spin–orbit coupling", "program": "dft", "known_error": "In our tests on 11 semiconductors with no atom heavier than tellurium, r²SCAN's split-off energies were typically 5% under the measured ones (in Carrier and Wei, arXiv:cond-mat/0403409), while its gaps are usually too narrow, and its spin splittings have had only one test against measurement (Sakano et al., arXiv:1205.3005)."}, "notes": ["The bands, and so the gap, were made self-consistent with spin–orbit coupling, with no atom moved.", "The crystal has an inversion, which with time reversal keeps every level twofold, so no band's spins are split.", "Coordinates of k are in the reciprocal axes of the conventional cell.", "The remaining notes are on the crystal's structure and ground state.", "The gap in r²SCAN is typically 20 to 30% too narrow, by our tests."], "structure": {"cell": {"a": 5.69, "b": 9.857, "c": 6.42, "beta": 107.17}, "sites": [["K", "2a", 0, 0, 0], ["K", "4g", 0, 0.3363, 0], ["Tl", "2d", 0, 0.5, 0.5], ["Sc", "4h", 0, 0.1669, 0.5], ["O", "4i", 0.2073, 0, 0.6844], ["O", "8j", 0.2391, 0.3226, 0.6853]], "relaxed_in": "r²SCAN", "starting_structure": "a calculated one from the Alexandria database"}, "values": {"r²SCAN_gap_without_the_coupling_eV": 2.81, "r²SCAN_gap_with_the_coupling_eV": 2.81, "valence_top_at": "zone-boundary point k = (0, 1, 0.5)", "conduction_bottom_at": "Γ", "valence_spin_splitting_meV": 0, "valence_spin_splitting_coefficient_α_eV_Å": 0, "conduction_spin_splitting_meV": 0, "conduction_spin_splitting_coefficient_α_eV_Å": 0}, "ground_state": {"method": "r²SCAN", "program": "dft", "energy_above_hull_meV_per_atom": 30, "magnetic_order": "none"}, "notes_on_the_results": {"notes": ["Without the coupling, neither edge is a threefold level that lies clear of the other bands, so no split-off energy is given."]}, "run_times": {"this_property": ["r²SCAN+SOC single point with band energies (12 atoms, 4×4×4 k-mesh, with a search for the band edges over many further k-points): 16 s on 16 vCPUs (Intel Xeon)."]}}